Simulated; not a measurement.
{"formula": "MnZr4Te8", "space_group": "C2/m", "property": "relaxed structure and formation energy", "method": {"name": "r²SCAN+rVV10", "program": "dft"}, "notes": ["A learned potential took the relaxation's first steps, and DFT finished it. No distortion of lower symmetry was looked for, except any that an order of spins or orbitals brings, so the crystal may be unstable against one.", "The values with spin–orbit coupling rest on a further run, with no atom moved and the spins started along c. All the others leave it out.", "The hull is built from a list of measured and predicted phases of these elements, in the same method. Most of those were relaxed by a learned potential and then loosely by DFT, which in a few left the potential's cell as it was.", "In our tests the cohesive energies of 22 transition metals missed by 0.4 eV per atom on average, and a compound carries its elements' errors in proportion.", "The states at the Fermi level are averaged over about 0.1 eV.", "A label such as Zr1 counts that element's sites, in the structure's order.", "Through its 6 Te, Mn shares faces with 2 Zr, and corners with 12 Zr. Through its 6 Te, Zr1 shares edges with 6 Zr, and corners with 4 Mn. Through its 6 Te, Zr2 shares a face with 1 Mn, edges with 6 Zr, and corners with 2 Mn.", "The formation energy is relative to antiferromagnetic δ-Mn (lower in r²SCAN+rVV10 than its usual form), ω-Zr (lower in r²SCAN+rVV10 than its usual form) and trigonal Te.", "Our list of phases has no other structure of this formula, so none was compared.", "r²SCAN+rVV10 can give a metal moments that are too large, or that the real one lacks, and can choose the wrong order."], "values": {"formation_energy_eV_per_atom": -1.008, "energy_above_hull_meV_per_atom": 0, "cohesive_energy_eV_per_atom": 4.66, "band_gap_eV": 0.0, "states_at_fermi_level_per_eV_per_atom": 0.34, "unenhanced_sommerfeld_coefficient_mJ_per_K2_per_mol_of_atoms": 0.81, "density_g_per_cm3": 6.45, "volume_Å3_per_atom": 28.51, "magnetic_order": "antiferromagnetic", "kind_of_order_is_decided_in_this_method": true, "net_moment_μB_per_formula_unit": 0.0, "formation_energy_with_spin_orbit_eV_per_atom": -1.001, "band_gap_with_spin_orbit_eV": 0.0, "states_at_fermi_level_with_spin_orbit_per_eV_per_atom": 0.35, "dimensions_of_bonding": 3, "is_polar": false, "nearest_neighbours_Å": {"Mn–Te": 2.83, "Zr–Te": 2.87}, "neighbours": {"Mn": "6 Te at 2.83 Å and 2 Zr at 3.32 Å [MnTe₆ octahedron]", "Zr1": "6 Te (2 at 2.87, 2 at 2.91 and 2 at 2.94 Å) [ZrTe₆ octahedron, angles 84 to 96°]", "Zr2": "6 Te (1 at 2.90, 2 at 2.92 and 3 at 2.94 Å) and 1 Mn at 3.32 Å [ZrTe₆ octahedron, angles 83 to 95°]", "Te1": "1 Mn at 2.83 Å and 3 Zr at 2.94 Å", "Te2": "3 Zr (2 at 2.87 and 1 at 2.90 Å)", "Te3": "1 Mn at 2.83 Å and 3 Zr (1 at 2.91, 1 at 2.92 and 1 at 2.94 Å)"}, "shortest_distances_of_other_pairs_Å": {"Zr–Zr": 3.83}, "lowest_mixture_of_other_formulas": [{"formula": "Zr5Te8", "space_group": "C2/m", "share_of_atoms": 0.5, "formation_energy_eV_per_atom": -1.08, "structure_is_by_analogy": true}, {"formula": "ZrTe2", "space_group": "P-3m1", "share_of_atoms": 0.346, "formation_energy_eV_per_atom": -1.057, "structure_is_from": "the Materials Project"}, {"formula": "MnTe", "space_group": "P4/nmm", "share_of_atoms": 0.154, "formation_energy_eV_per_atom": -0.568, "structure_is_from": "our own calculations"}], "energy_above_that_mixture_meV_per_atom": -15}, "structure": {"cell": {"a": 13.427, "b": 7.994, "c": 9.614, "beta": 134.07}, "sites": [["Mn", "2a", 0, 0, 0], ["Zr", "4h", 0, 0.2606, 0.5], ["Zr", "4i", 0.251, 0, 0.0073], ["Te", "4i", 0.049, 0, 0.3381], ["Te", "4i", 0.4504, 0, 0.669], ["Te", "8j", 0.2016, 0.2557, 0.1699]], "relaxed_in": "r²SCAN+rVV10", "before_relaxation": {"source": "a guess, made by putting other elements into another crystal's structure, and relaxing or resizing it with learned potentials", "space_group": "C2/m", "cell": {"a": 13.573, "b": 8.053, "c": 9.708, "beta": 134.15}, "sites": [["Mn", "2a", 0, 0, 0], ["Zr", "4h", 0, 0.261, 0.5], ["Zr", "4i", 0.2532, 0, 0.0081], ["Te", "4i", 0.0448, 0, 0.3364], ["Te", "4i", 0.451, 0, 0.6677], ["Te", "8j", 0.2035, 0.2544, 0.1697]]}}, "notes_on_the_results": {"notes": ["The MnTe in the mixture lies 12 meV per atom below its usual form, which is in space group P6_3/mmc (COD 1537607).", "The relaxed crystal is itself among the listed phases, one built by analogy with a form of LiZr₄Te₈."], "on_the_method": {"known_error": "On compounds with a large volume per atom in our tests, it missed measured formation enthalpies by 0.06 eV per atom and volumes by 1.7% on average. Its competing phases and elements may have used any of our builds. Put on one zero, their energies agreed within 0.13 meV per atom in nine of ten, but about one magnetic run in fifty ended in another state."}}, "run_times": {"relaxation_and_ground_state": ["The learned potential PET-OMat, first guess at the structure, which DFT may not use (13 atoms): 13 s on 4 vCPUs (AMD EPYC).", "r²SCAN+rVV10 single point (13 atoms, 3×3×3 k-mesh, spin-polarised): 27 s on 4 vCPUs (AMD EPYC).", "r²SCAN+rVV10 single point, 13 runs (spin-polarised): from 14 s (13 atoms, 5×5×5 k-mesh, light settings) to 93 s (26 atoms, 128 k-points) on 16 vCPUs (AMD EPYC), summing to 7.7 min.", "r²SCAN+rVV10 relaxation (13 atoms, 108 k-points, spin-polarised, 6 steps): 34 s on 16 vCPUs (AMD EPYC).", "r²SCAN+rVV10 single point with band energies (26 atoms, 128 k-points, bands at 121 k-points, spin-polarised): 3.9 min on 16 vCPUs (Intel Xeon).", "r²SCAN+rVV10 single point with density of states (26 atoms, 30 k-points, 240-point k-mesh for the density of states, spin-polarised): 76 s on 16 vCPUs (AMD EPYC).", "r²SCAN+rVV10+SOC single point with density of states (26 atoms, 30 k-points, 240-point k-mesh for the density of states): 3.1 min on 16 vCPUs (AMD EPYC).", "Together these used 4.4 vCPU-hours."]}}